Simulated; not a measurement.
{"material": "amorphous SiO₂/largely crystalline HfO₂ with an oxide layer of 50% Ge and 50% La, at 3.6×10¹⁴ cations/cm²", "family": "thinner and thicker dipole layers between amorphous silica and largely crystalline hafnia", "design": {"dopant": "La", "codopant": "Ge", "share": 50, "cations": 4}, "added_cations_1e14_per_cm2": {"Ge": 1.81, "La": 1.81}, "method": "Learned potentials made this structure. NEP89 quenched the two films, and PET-MAD relaxed them, and then, with every mass set to 25 u, melted the middle of the stack at 5000 K, held it at 3200 K for 4.5 ps, cooled it to 1400 K in 9 ps and then to 100 K, and relaxed it. r²SCAN at 500 eV (PAW, Γ point, dipole correction) then relaxed it for up to 12 steps, towards 0.12 eV/Å. Atoms tagged 0 stayed where the potentials put them, and those tagged 2 moved as one body. The undoped stacks' and crystalline oxides' values were calculated beforehand in the DFT code, with the same PAW files. A threshold shift is the vacuum step of a blank, which is the same stack with a layer of HfO₂, less this stack's. The blank's layer has as many cations as this one. What HSE06 adds to the blank is taken from a blank with eight. No cell was tested for whether bonds still join the silica to the hafnia.", "check_against_measurements": "At this dose the method failed its check. With La, Al and Y, mean shifts from the blank were 0.165 V off, where predicting no shift gives 0.166, though the three came out in the measured order. From the stack with no layer, which wasn't the check's zero, they were 0.05 V off. The measured values were interpolated or scaled from other doses, and the other elements and quantities are unchecked at this one. No measured shift was compared for Ge. Measured with La alone, in other stacks: −55 mV for each 10¹⁴/cm² (Suarez-Segovia et al., IEEE Electron Device Letters), and −0.35 V from a cap of unknown dose (Sato et al., VLSI Symposium 2008).", "limits": "There is no silicon channel, gate metal or fixed charge, and the layer was put at the interface by hand. The potentials have no explicit long-range electrostatics. PET-MAD's energies favour large dipoles more than r²SCAN's do, so it probably exaggerates differences between layers. The slab's free faces can set its gap. The melt's height is fixed by an assumed volume for each oxide, which the added thickness mostly repeats.", "note": "This is one small glass. Its step scatters from glass to glass by 0.6 to 1.2 V, depending on the layer, so only the mean of many is a prediction. A state's shares are as the DFT code divides it among the atoms, and another division would give other shares.", "zero_of_the_shifts": "The blank only adds HfO₂ to HfO₂, which should shift nothing, yet its vacuum step lies 0.21 ± 0.05 V from that of the stack with no layer, for an unknown cause. So the zero of these shifts is unsure by about that much, and those from the blank were mostly more negative than the measured ones.", "threshold_shift_of_all_cells_V": {"mean": -0.225, "standard_error": 0.069, "cells": 127, "mean_from_the_stack_with_no_layer": -0.007}, "r2SCAN": {"vacuum_step_hafnia_less_silica_eV": -1.236, "slab_gap_eV": 4.418, "highest_filled_state_shares": {"O": 0.93, "Si": 0.01, "Hf": 0.05, "Ge": 0.0, "La": 0.01}, "lowest_empty_state_shares": {"O": 0.46, "Si": 0.0, "Hf": 0.54, "Ge": 0.0, "La": 0.0}, "threshold_shift_V": -0.138, "largest_force_left_eV_per_angstrom": 0.093, "dopants": {"Ge": {"effective_coordination_number": 3.99, "oxygen_bond_angstrom": 1.753, "share_of_its_oxygens_on_Si": 0.43, "share_of_its_oxygens_on_Hf": 0.43}, "La": {"effective_coordination_number": 4.73, "oxygen_bond_angstrom": 2.393, "share_of_its_oxygens_on_Si": 0.78, "share_of_its_oxygens_on_Hf": 0.22}}, "Si_O_Si_bridges": 42, "oxygens_on_one_Si": 12, "O_O_bonds": 0}, "structure_from_the_learned_potentials": {"cell_angstrom": [10.5, 10.5, 28.0], "elements": "O O O O Si O Si O O O O O Si O O Si Si Si O Si Si O O O Si O Si O O Si O O O Si O O O O O Si Si O O Si O O O O O Si Si O O O O O O Si Si O Si O O O Si Si O O Si O O Si O Hf Hf O O O O O O O O O O O O Hf O O Hf Hf O O O Hf Hf O O Hf O Hf Hf O Hf Hf Hf Hf O O Hf O Hf O O O O O O O O O O Hf O O O O Hf Hf Hf Hf O O O O Hf O Hf O O Hf O O O Ge O Ge La O O O La O O", "tags": "01001111001000010100011011110001001000001110110010001011111100011010110121211222221112211222122211121112112111222212111121112122211212222221211111111111111", "positions_angstrom": [[7.958, 3.794, 7.651], [6.323, 8.646, 10.022], [5.118, 6.359, 5.351], [9.864, 5.05, 6.1], [2.853, 9.834, 9.478], [0.522, 3.036, 9.583], [4.912, 6.461, 12.329], [1.747, 1.998, 11.618], [9.252, 0.925, 7.802], [0.346, 1.408, 5.669], [5.711, 5.405, 11.401], [6.62, 9.999, 7.665], [1.799, 3.466, 8.613], [5.679, 4.941, 7.44], [5.818, 0.955, 5.492], [0.068, 6.735, 11.838], [1.825, 1.175, 6.347], [6.53, 8.939, 11.618], [1.164, 7.209, 6.558], [4.845, 2.131, 6.042], [5.746, 4.946, 5.807], [6.589, 3.822, 9.729], [5.743, 1.806, 13.998], [1.703, 10.051, 6.352], [3.075, 2.117, 10.59], [5.792, 10.289, 12.062], [8.655, 8.127, 13.455], [7.997, 4.36, 11.786], [5.318, 7.782, 7.68], [0.31, 5.913, 7.132], [3.46, 8.271, 6.006], [4.425, 5.925, 13.756], [8.858, 8.914, 8.831], [5.643, 9.071, 8.614], [2.601, 9.287, 10.963], [2.117, 8.838, 8.431], [7.311, 4.863, 5.342], [4.976, 3.59, 5.29], [1.847, 2.175, 7.635], [2.095, 8.552, 6.832], [9.101, 7.384, 9.348], [9.884, 8.743, 14.285], [7.764, 0.667, 10.058], [9.296, 1.217, 6.173], [5.927, 7.7, 12.431], [3.074, 3.457, 9.614], [4.357, 10.012, 8.932], [9.771, 6.56, 8.157], [7.884, 6.356, 9.922], [6.4, 3.652, 8.124], [5.002, 7.804, 6.08], [8.697, 2.614, 5.597], [10.217, 7.522, 10.493], [8.28, 0.032, 5.623], [10.338, 0.447, 10.113], [9.257, 6.75, 12.797], [3.625, 6.957, 11.478], [8.98, 0.075, 9.187], [0.351, 1.875, 10.699], [1.319, 7.466, 12.477], [6.719, 10.214, 6.028], [3.318, 1.574, 5.769], [5.481, 2.404, 7.553], [4.397, 1.964, 11.444], [7.156, 8.627, 15.838], [8.514, 4.124, 6.154], [2.556, 0.909, 9.612], [6.064, 8.851, 5.403], [7.094, 5.122, 10.643], [2.201, 4.568, 15.482], [1.253, 4.799, 7.864], [2.732, 8.153, 12.124], [6.278, 2.407, 20.886], [9.03, 9.525, 18.434], [7.743, 2.405, 22.278], [8.515, 1.823, 14.398], [10.228, 3.131, 16.608], [1.025, 5.908, 20.889], [1.025, 9.412, 20.886], [1.028, 2.411, 20.895], [9.001, 9.421, 20.688], [3.789, 7.661, 22.645], [7.335, 6.202, 17.689], [0.506, 9.429, 17.233], [8.081, 9.015, 12.188], [6.595, 4.153, 22.708], [3.752, 9.422, 20.689], [3.298, 6.16, 15.388], [6.79, 10.157, 15.418], [3.787, 4.159, 22.655], [5.165, 7.656, 21.179], [7.748, 5.904, 22.277], [9.855, 7.712, 19.067], [1.35, 7.66, 22.698], [9.003, 2.408, 20.696], [5.159, 0.658, 21.178], [3.798, 5.806, 18.588], [7.15, 9.632, 18.525], [4.91, 7.484, 19.118], [10.409, 0.66, 21.18], [3.387, 8.904, 13.368], [5.247, 9.186, 18.194], [1.908, 10.118, 18.454], [6.6, 7.655, 22.704], [0.153, 7.932, 15.944], [6.849, 1.592, 15.667], [7.748, 9.409, 22.274], [4.053, 2.371, 18.471], [7.562, 3.757, 15.781], [4.914, 0.644, 19.056], [2.497, 5.908, 22.274], [6.275, 9.407, 20.889], [2.496, 2.409, 22.283], [9.035, 4.159, 22.652], [10.285, 0.639, 19.08], [1.343, 0.658, 22.707], [2.365, 1.408, 17.992], [5.155, 4.192, 19.035], [9.931, 4.247, 14.011], [8.248, 1.299, 17.3], [9.034, 0.657, 22.653], [7.937, 3.91, 18.575], [2.699, 4.016, 18.41], [9.026, 5.884, 18.542], [6.592, 0.658, 22.704], [9.689, 2.409, 11.75], [3.785, 0.66, 22.651], [1.347, 4.162, 22.71], [10.412, 7.66, 21.176], [9.298, 2.453, 18.452], [6.428, 4.484, 17.318], [10.411, 4.157, 21.184], [5.781, 8.195, 16.545], [9.002, 5.91, 20.692], [9.039, 7.662, 22.645], [3.755, 5.905, 20.692], [2.496, 9.412, 22.273], [3.752, 2.412, 20.697], [5.16, 4.154, 21.183], [3.343, 9.324, 17.526], [6.276, 5.903, 20.893], [1.208, 4.616, 17.187], [4.724, 5.554, 16.788], [2.267, 6.385, 17.514], [7.487, 7.738, 14.509], [9.665, 4.086, 12.304], [8.596, 8.548, 16.656], [9.164, 3.222, 15.196], [4.029, 0.527, 13.357], [10.19, 6.062, 16.825], [0.309, 5.143, 11.549], [1.868, 7.485, 15.179], [6.986, 1.818, 11.853], [10.427, 4.264, 18.972], [5.414, 2.525, 16.932]]}, "structure_after_r2SCAN": {"cell_angstrom": [10.5, 10.5, 28.0], "elements": "O O O O Si O Si O O O O O Si O O Si Si Si O Si Si O O O Si O Si O O Si O O O Si O O O O O Si Si O O Si O O O O O Si Si O O O O O O Si Si O Si O O O Si Si O O Si O O Si O Hf Hf O O O O O O O O O O O O Hf O O Hf Hf O O O Hf Hf O O Hf O Hf Hf O Hf Hf Hf Hf O O Hf O Hf O O O O O O O O O O Hf O O O O Hf Hf Hf Hf O O O O Hf O Hf O O Hf O O O Ge O Ge La O O O La O O", "tags": "01001111001000010100011011110001001000001110110010001011111100011010110121211222221112211222122211121112112111222212111121112122211212222221211111111111111", "positions_angstrom": [[7.958, 3.794, 7.651], [6.308, 8.642, 10.026], [5.118, 6.359, 5.351], [9.864, 5.05, 6.1], [2.853, 9.837, 9.474], [0.526, 3.036, 9.586], [4.875, 6.467, 12.33], [1.768, 1.976, 11.588], [9.252, 0.925, 7.802], [0.346, 1.408, 5.669], [5.699, 5.423, 11.404], [6.62, 9.999, 7.665], [1.799, 3.466, 8.613], [5.679, 4.941, 7.44], [5.818, 0.955, 5.492], [0.042, 6.746, 11.846], [1.825, 1.175, 6.347], [6.488, 8.945, 11.629], [1.164, 7.209, 6.558], [4.845, 2.131, 6.042], [5.746, 4.946, 5.807], [6.568, 3.827, 9.727], [5.657, 1.8, 13.992], [1.703, 10.051, 6.352], [3.08, 2.117, 10.549], [5.748, 10.299, 12.042], [8.617, 8.132, 13.466], [7.984, 4.357, 11.77], [5.318, 7.782, 7.68], [0.31, 5.913, 7.132], [3.46, 8.271, 6.006], [4.365, 5.921, 13.748], [8.858, 8.914, 8.831], [5.643, 9.071, 8.614], [2.594, 9.314, 10.967], [2.117, 8.838, 8.431], [7.311, 4.863, 5.342], [4.976, 3.59, 5.29], [1.847, 2.175, 7.635], [2.095, 8.552, 6.832], [9.09, 7.381, 9.344], [9.838, 8.755, 14.302], [7.772, 0.667, 10.054], [9.296, 1.217, 6.173], [5.879, 7.712, 12.446], [3.081, 3.467, 9.597], [4.357, 10.012, 8.932], [9.771, 6.56, 8.157], [7.868, 6.353, 9.906], [6.4, 3.652, 8.124], [5.002, 7.804, 6.08], [8.697, 2.614, 5.597], [10.197, 7.519, 10.493], [8.28, 0.032, 5.623], [10.35, 0.444, 10.106], [9.227, 6.763, 12.798], [3.595, 6.97, 11.469], [8.985, 0.072, 9.189], [0.35, 1.872, 10.7], [1.288, 7.494, 12.476], [6.719, 10.214, 6.028], [3.318, 1.574, 5.769], [5.481, 2.404, 7.553], [4.407, 1.976, 11.388], [7.105, 8.625, 15.832], [8.514, 4.124, 6.154], [2.563, 0.913, 9.574], [6.064, 8.851, 5.403], [7.074, 5.128, 10.64], [2.161, 4.532, 15.503], [1.253, 4.799, 7.864], [2.705, 8.166, 12.121], [6.164, 2.374, 20.894], [8.953, 9.506, 18.448], [7.629, 2.372, 22.286], [8.428, 1.85, 14.368], [10.154, 3.12, 16.594], [0.911, 5.874, 20.897], [0.912, 9.379, 20.894], [0.914, 2.378, 20.903], [8.887, 9.388, 20.696], [3.675, 7.628, 22.653], [7.256, 6.18, 17.684], [0.448, 9.385, 17.259], [8.035, 9.018, 12.204], [6.481, 4.12, 22.716], [3.638, 9.389, 20.697], [3.235, 6.134, 15.387], [6.787, 10.153, 15.385], [3.674, 4.126, 22.663], [5.051, 7.623, 21.187], [7.634, 5.871, 22.285], [9.752, 7.679, 19.075], [1.236, 7.627, 22.706], [8.89, 2.375, 20.704], [5.045, 0.625, 21.186], [3.718, 5.779, 18.597], [7.074, 9.67, 18.509], [4.852, 7.442, 19.122], [10.295, 0.627, 21.188], [3.349, 8.908, 13.374], [5.181, 9.156, 18.221], [1.842, 10.107, 18.467], [6.487, 7.622, 22.712], [0.077, 7.904, 15.962], [6.777, 1.581, 15.641], [7.634, 9.376, 22.282], [3.976, 2.348, 18.461], [7.49, 3.772, 15.778], [4.8, 0.614, 19.066], [2.384, 5.874, 22.282], [6.161, 9.374, 20.897], [2.382, 2.376, 22.291], [8.921, 4.126, 22.66], [10.208, 0.622, 19.082], [1.23, 0.624, 22.715], [2.312, 1.372, 17.92], [5.073, 4.165, 19.04], [9.87, 4.256, 14.014], [8.19, 1.307, 17.275], [8.921, 0.624, 22.661], [7.853, 3.887, 18.578], [2.627, 3.98, 18.403], [8.94, 5.853, 18.545], [6.478, 0.625, 22.712], [9.707, 2.414, 11.757], [3.672, 0.627, 22.659], [1.233, 4.128, 22.718], [10.299, 7.627, 21.184], [9.216, 2.435, 18.45], [6.352, 4.465, 17.326], [10.298, 4.124, 21.192], [5.72, 8.224, 16.544], [8.888, 5.877, 20.7], [8.926, 7.628, 22.653], [3.641, 5.872, 20.7], [2.383, 9.379, 22.281], [3.639, 2.379, 20.705], [5.046, 4.121, 21.191], [3.265, 9.265, 17.582], [6.162, 5.87, 20.901], [1.136, 4.596, 17.191], [4.652, 5.554, 16.793], [2.181, 6.355, 17.542], [7.453, 7.718, 14.518], [9.646, 4.089, 12.301], [8.528, 8.523, 16.676], [9.085, 3.233, 15.189], [3.898, 0.574, 13.3], [10.109, 6.034, 16.836], [0.297, 5.154, 11.569], [1.79, 7.447, 15.207], [6.936, 1.812, 11.839], [10.349, 4.236, 18.973], [5.347, 2.497, 16.938]]}, "run_times": ["melt and quench of 2 cells with the learned potential PET-MAD, 64 runs (155 atoms): 2,180 to 5,433 s each on 4 vCPUs (AMD EPYC, Intel Xeon).", "r²SCAN relaxation, 128 runs (155 atoms): 104 to 811 s each on 16 vCPUs (AMD EPYC, Intel Xeon).", "HSE06 single point, 4 runs (155 atoms): 494 to 588 s each on 16 vCPUs (AMD EPYC)."]}